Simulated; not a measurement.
{"series": "Ions by the loss of X from TeX3, in the gas", "what_changes": "the ligand X", "about": "These values are gathered from the members' own records, and the series may have further members that aren't given here. A pair of members is compared in the methods that have both. The methods disagree on it if two put it in opposite orders, each by more than any stated margin, and it's otherwise too close to tell if one is within that margin. Signs are counted likewise. A percentage is null where the mean size is within the margin. Agreement between methods doesn't show that they're right.", "quantities": [{"quantity": "the threshold at 0 K of dissociative attachment, with the electron on what is lost, in eV", "methods_and_checks": ["A threshold is the least energy that an electron has to bring for the parts at rest, with no barrier or resonance calculated, and a negative one means that the step gives out energy. Single points in PySCF, in a triple-zeta basis with diffuse functions (quadruple zeta for CCSD(T)), on ωB97X-D3(BJ) structures, with a shared spin–orbit shift and, unless the value is vertical, zero-point energy. A member may never have been made. Each ion has the lowest form that any start reached. Other isomers weren't searched for, and may lie lower. Thresholds of attachment aren't checked against measurements."], "members": [{"member": "e⁻ + TeF3 → TeF2 + F⁻ (X = F)", "ωB97M-V": -0.12, "PBE0-D3(BJ)": 0.04, "r²SCAN-D4": 0.24, "B2GP-PLYP-D3(BJ)": -0.12, "CCSD(T)": -0.11}, {"member": "e⁻ + TeCl3 → TeCl2 + Cl⁻ (X = Cl)", "ωB97M-V": -2.05, "PBE0-D3(BJ)": -1.76, "r²SCAN-D4": -1.65, "B2GP-PLYP-D3(BJ)": -1.94, "CCSD(T)": -2.03}, {"member": "e⁻ + TeBr3 → TeBr2 + Br⁻ (X = Br)", "ωB97M-V": -2.28, "PBE0-D3(BJ)": -1.96, "r²SCAN-D4": -1.86, "B2GP-PLYP-D3(BJ)": -2.11, "CCSD(T)": -2.28}, {"member": "e⁻ + TeI3 → TeI2 + I⁻ (X = I)", "ωB97M-V": -2.52, "PBE0-D3(BJ)": -2.15, "r²SCAN-D4": -2.09, "B2GP-PLYP-D3(BJ)": -2.26, "CCSD(T)": -2.49}], "agreement": {"margin": 0.05, "all methods": {"on_each_member's_sign": {"agree": 3, "disagree": 1}, "on_each_pair's_order": {"agree": 6, "disagree": 0}}, "PBE0-D3(BJ) against ωB97M-V": {"on_each_member's_sign": {"agree": 3, "disagree": 0, "too_close_to_tell": 1}, "on_each_pair's_order": {"agree": 6, "disagree": 0}, "mean_difference": 0.285, "mean_absolute_difference_as_percent_of_the_mean_size": 16.4, "mean_absolute_difference_in_changes_between_members_as_percent_of_their_mean_size": 8.9}, "r²SCAN-D4 against ωB97M-V": {"on_each_member's_sign": {"agree": 3, "disagree": 1}, "on_each_pair's_order": {"agree": 6, "disagree": 0}, "mean_difference": 0.402, "mean_absolute_difference_as_percent_of_the_mean_size": 23.1, "mean_absolute_difference_in_changes_between_members_as_percent_of_their_mean_size": 3.1}, "B2GP-PLYP-D3(BJ) against ωB97M-V": {"on_each_member's_sign": {"agree": 4, "disagree": 0}, "on_each_pair's_order": {"agree": 6, "disagree": 0}, "mean_difference": 0.135, "mean_absolute_difference_as_percent_of_the_mean_size": 7.7, "mean_absolute_difference_in_changes_between_members_as_percent_of_their_mean_size": 11.3}, "CCSD(T) against ωB97M-V": {"on_each_member's_sign": {"agree": 4, "disagree": 0}, "on_each_pair's_order": {"agree": 6, "disagree": 0}, "mean_difference": 0.015, "mean_absolute_difference_as_percent_of_the_mean_size": 0.9, "mean_absolute_difference_in_changes_between_members_as_percent_of_their_mean_size": 1.3}}}, {"quantity": "the threshold at 0 K of dissociative ionisation, in eV", "methods_and_checks": ["A threshold is the least energy that an electron has to bring for the parts at rest, with no barrier or resonance calculated, and a negative one means that the step gives out energy. Single points in PySCF, in a triple-zeta basis with diffuse functions (quadruple zeta for CCSD(T)), on ωB97X-D3(BJ) structures, with a shared spin–orbit shift and, unless the value is vertical, zero-point energy. A member may never have been made. Each ion has the lowest form that any start reached. Other isomers weren't searched for, and may lie lower. The check that follows covers only the members that are marked as within it. On 16 measured thresholds of dissociative ionisation (of halomethanes, three hydrides and three carbonyls), ωB97M-V is off by a mean of 0.25 eV (2.1%), which passes the limit of 3% that was set beforehand, as do its trends."], "members": [{"member": "e⁻ + TeF3 → TeF2⁺ + F + 2 e⁻ (X = F)", "ωB97M-V": 12.46, "PBE0-D3(BJ)": 12.45, "r²SCAN-D4": 12.6, "B2GP-PLYP-D3(BJ)": 12.42, "CCSD(T)": 12.46}, {"member": "e⁻ + TeCl3 → TeCl2⁺ + Cl + 2 e⁻ (X = Cl)", "ωB97M-V": 10.35, "PBE0-D3(BJ)": 10.48, "r²SCAN-D4": 10.56, "B2GP-PLYP-D3(BJ)": 10.33, "CCSD(T)": 10.32}, {"member": "e⁻ + TeBr3 → TeBr2⁺ + Br + 2 e⁻ (X = Br)", "ωB97M-V": 9.53, "PBE0-D3(BJ)": 9.76, "r²SCAN-D4": 9.84, "B2GP-PLYP-D3(BJ)": 9.62, "CCSD(T)": 9.56}, {"member": "e⁻ + TeI3 → TeI2⁺ + I + 2 e⁻ (X = I)", "ωB97M-V": 8.66, "PBE0-D3(BJ)": 8.9, "r²SCAN-D4": 8.9, "B2GP-PLYP-D3(BJ)": 8.77, "CCSD(T)": 8.65}], "agreement": {"margin": 0.05, "all methods": {"on_each_member's_sign": {"agree": 4, "disagree": 0}, "on_each_pair's_order": {"agree": 6, "disagree": 0}}, "PBE0-D3(BJ) against ωB97M-V": {"on_each_member's_sign": {"agree": 4, "disagree": 0}, "on_each_pair's_order": {"agree": 6, "disagree": 0}, "mean_difference": 0.147, "mean_absolute_difference_as_percent_of_the_mean_size": 1.5, "mean_absolute_difference_in_changes_between_members_as_percent_of_their_mean_size": 7.0}, "r²SCAN-D4 against ωB97M-V": {"on_each_member's_sign": {"agree": 4, "disagree": 0}, "on_each_pair's_order": {"agree": 6, "disagree": 0}, "mean_difference": 0.225, "mean_absolute_difference_as_percent_of_the_mean_size": 2.2, "mean_absolute_difference_in_changes_between_members_as_percent_of_their_mean_size": 4.4}, "B2GP-PLYP-D3(BJ) against ωB97M-V": {"on_each_member's_sign": {"agree": 4, "disagree": 0}, "on_each_pair's_order": {"agree": 6, "disagree": 0}, "mean_difference": 0.035, "mean_absolute_difference_as_percent_of_the_mean_size": 0.6, "mean_absolute_difference_in_changes_between_members_as_percent_of_their_mean_size": 4.6}, "CCSD(T) against ωB97M-V": {"on_each_member's_sign": {"agree": 4, "disagree": 0}, "on_each_pair's_order": {"agree": 6, "disagree": 0}, "mean_difference": -0.0025, "mean_absolute_difference_as_percent_of_the_mean_size": 0.2, "mean_absolute_difference_in_changes_between_members_as_percent_of_their_mean_size": 1.6}}}, {"quantity": "the threshold at 0 K of dissociative attachment, with the electron on what remains, in eV", "methods_and_checks": ["A threshold is the least energy that an electron has to bring for the parts at rest, with no barrier or resonance calculated, and a negative one means that the step gives out energy. Single points in PySCF, in a triple-zeta basis with diffuse functions (quadruple zeta for CCSD(T)), on ωB97X-D3(BJ) structures, with a shared spin–orbit shift and, unless the value is vertical, zero-point energy. A member may never have been made. Each ion has the lowest form that any start reached. Other isomers weren't searched for, and may lie lower. Thresholds of attachment aren't checked against measurements."], "members": [{"member": "e⁻ + TeF3 → TeF2⁻ + F (X = F)", "ωB97M-V": 0.95, "PBE0-D3(BJ)": 0.95, "r²SCAN-D4": 1.16, "B2GP-PLYP-D3(BJ)": 0.95, "CCSD(T)": 1.06}, {"member": "e⁻ + TeCl3 → TeCl2⁻ + Cl (X = Cl)", "ωB97M-V": -1.14, "PBE0-D3(BJ)": -0.95, "r²SCAN-D4": -0.89, "B2GP-PLYP-D3(BJ)": -1.13, "CCSD(T)": -1.13}, {"member": "e⁻ + TeBr3 → TeBr2⁻ + Br (X = Br)", "ωB97M-V": -1.76, "PBE0-D3(BJ)": -1.45, "r²SCAN-D4": -1.39, "B2GP-PLYP-D3(BJ)": -1.6, "CCSD(T)": -1.7}, {"member": "e⁻ + TeI3 → TeI2⁻ + I (X = I)", "ωB97M-V": -2.23, "PBE0-D3(BJ)": -1.89, "r²SCAN-D4": -1.92, "B2GP-PLYP-D3(BJ)": -1.98, "CCSD(T)": -2.13}], "agreement": {"margin": 0.05, "all methods": {"on_each_member's_sign": {"agree": 4, "disagree": 0}, "on_each_pair's_order": {"agree": 6, "disagree": 0}}, "PBE0-D3(BJ) against ωB97M-V": {"on_each_member's_sign": {"agree": 4, "disagree": 0}, "on_each_pair's_order": {"agree": 6, "disagree": 0}, "mean_difference": 0.21, "mean_absolute_difference_as_percent_of_the_mean_size": 13.8, "mean_absolute_difference_in_changes_between_members_as_percent_of_their_mean_size": 11.2}, "r²SCAN-D4 against ωB97M-V": {"on_each_member's_sign": {"agree": 4, "disagree": 0}, "on_each_pair's_order": {"agree": 6, "disagree": 0}, "mean_difference": 0.285, "mean_absolute_difference_as_percent_of_the_mean_size": 18.8, "mean_absolute_difference_in_changes_between_members_as_percent_of_their_mean_size": 5.3}, "B2GP-PLYP-D3(BJ) against ωB97M-V": {"on_each_member's_sign": {"agree": 4, "disagree": 0}, "on_each_pair's_order": {"agree": 6, "disagree": 0}, "mean_difference": 0.105, "mean_absolute_difference_as_percent_of_the_mean_size": 6.9, "mean_absolute_difference_in_changes_between_members_as_percent_of_their_mean_size": 8.9}, "CCSD(T) against ωB97M-V": {"on_each_member's_sign": {"agree": 4, "disagree": 0}, "on_each_pair's_order": {"agree": 6, "disagree": 0}, "mean_difference": 0.07, "mean_absolute_difference_as_percent_of_the_mean_size": 4.6, "mean_absolute_difference_in_changes_between_members_as_percent_of_their_mean_size": 3.3}}}]}